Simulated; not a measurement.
{"formula": "VRuPt3", "space_group": "C2/m", "property": "magnetic ground state among collinear orders", "method": {"name": "r²SCAN", "program": "dft", "known_error": "On metals of V to Ni other than oxides and halides in our tests, it told rightly whether a magnet has a net moment or is an antiferromagnet in 82 of 96, made strong magnets' net moments 14% too large on average, and gave moments to 13 of 22 that have no magnetic order. Its competing phases and elements may have used any of our builds. Put on one zero, their energies agreed within 0.13 meV per atom in nine of ten, but about one magnetic run in fifty ended in another state."}, "notes": ["The values leave out spin–orbit coupling."], "values": {"magnetic_order": "none", "kind_of_order_is_decided_in_this_method": true, "net_moment_μB_per_formula_unit": 0.0}, "structure": {"cell": {"a": 8.737, "b": 3.801, "c": 8.705, "beta": 90.41}, "sites": [["V", "4i", 0.0477, 0, 0.3382], ["Ru", "4i", 0.4568, 0, 0.1591], ["Pt", "4i", 0.1481, 0, 0.0579], ["Pt", "4i", 0.2501, 0, 0.75], ["Pt", "4i", 0.3568, 0, 0.4479]], "relaxed_in": "r²SCAN", "starting_structure": "a calculated one from the Alexandria database"}, "ground_state": {"method": "r²SCAN", "program": "dft", "energy_above_hull_meV_per_atom": 95}, "notes_on_the_results": {"notes": ["No lower state came from starting with parallel or opposed spins."]}}